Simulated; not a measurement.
{"formula": "FeCo6", "space_group": "R-3", "property": "Bader charges", "method": {"name": "r²SCAN, with Bader's analysis of the density", "program": "our DFT code", "known_error": "In our tests on over 100 crystals, our DFT code's and VASP's mean charges of an element differed by 0.01 e in the median, and by about 0.3 e at most, in perchlorates, where our DFT code's match a calculation with all the electrons."}, "notes": ["A Bader charge is not an oxidation state: in a salt it's usually smaller, and in an alloy it also counts how the atoms share the space.", "Our own script averages the atoms' charges, and gives any maximum of the density on a bond between two like atoms of a non-metal or metalloid to those atoms.", "Electrons between the atoms, as in an electride, count as an atom's unless the density has a maximum there.", "The remaining notes are on the crystal's structure and ground state.", "r²SCAN puts the magnetic metals Cr, Fe and Co too low in energy beside many of their compounds, so one that has been made can seem unstable, most of all where that element is among its competing phases.", "r²SCAN can give a metal moments that are too large, or that the real one lacks, and can choose the wrong order."], "structure": {"cell": {"a": 10.512, "c": 2.435}, "sites": [["Fe", "3a", 0, 0, 0], ["Co", "18f", 0.0485, 0.2385, 0.6686]], "relaxed_in": "r²SCAN", "starting_structure": "a calculated one from the Alexandria database"}, "values": {"mean_charges_e": {"Fe": 0.2, "Co": -0.03}, "mean_basin_volumes_Å3": {"Fe": 10.7, "Co": 11.2}}, "ground_state": {"method": "r²SCAN", "program": "our DFT code", "energy_above_hull_meV_per_atom": 17, "magnetic_order": "ferromagnetic"}, "run_times": {"this_property": ["Our DFT code, r²SCAN single point with Bader charges (7 atoms, 1,280 k-points, spin-polarised): 40 s on 16 vCPUs (AMD EPYC)."]}}